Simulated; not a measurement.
{"property": "binding of a point defect to a dislocation", "host": "InP", "host_structure": "zinc-blende", "dislocation": "perfect 60° dislocation", "burgers_vector": "1/2⟨110⟩, 4.18 Å long", "line": "⟨110⟩", "glide_plane": "{111}", "core": "P core", "form": "glide set, with a 5/7 ring and a single period (rings as seen along the line)", "defect": "Sb in place of P", "series": ["Substitutes for P, and its vacancy, at the perfect 60° dislocation (P core) in InP, by defect", "Sb in place of P at the dislocations of InP, by dislocation"], "definition": "The defect's energy in the perfect crystal less that at its best place found at the core, each over the same cell without it, so that a positive value means attraction. The defect is defined by the atoms added and removed, and may take any shape. The main value has the Fermi level 63% of the way up each method's own gap, which is about as near to the middle as the clean cores stay neutral in HSE06, and on each side the charge that HSE06 makes stable there, among those found. The cores' own bands keep their filling.", "cell": "A periodic cell of 576 atoms, 16.7 Å long along the line, has two straight dislocations of opposite sign. Each lies 20 Å from the nearest other, and the cell was strained to cancel its mean stress, except along the line. They were begun undissociated, and the cell is too small for widely split partials. The two cores are chemically unlike, and can carry opposite charges, which shifts each one's electrostatic potential. One dislocation takes the defect.", "method": "Plane-wave PAW DFT in our DFT code, at 0 K, with no vibrations or spin–orbit coupling. Every run has a cutoff of 330 eV (the middle of its fade, and below the program's default for many elements) and Gaussian smearing of 0.01 eV. r²SCAN relaxed the structures, at its own lattice. The values in HSE06 and a dielectric-dependent r²SCAN hybrid (10.3% exact exchange, which is 1/ε∞ in r²SCAN) are single points on those. Each supercell's energy follows our DFT code's search for lower electronic states, magnetic ones included. The reference is a perfect supercell of 576 atoms with the same length along the line. Forces are under 0.02 eV/Å, at the k-point (¼, ¼, ¼). Charged cells have Kumagai and Oba's correction, with r²SCAN's static permittivity (a mean of 12.7), and the two cells are aligned by the potential at the atoms farthest from the cores. A charge counts only where our own test finds its carriers bound to the defect, and not spread through the cell or along a core. A carrier that only a hybrid's own relaxation would trap is missed.", "search": "At the core the learned potential PET-MAD made 57 relaxations, from unlike sites and from random leaps. At each charge of the main search another learned potential relaxed 37 starts. DFT relaxed 17 structures: the lowest of those and some sites picked for their strain or bonding, and at other charges its own lowest and some with a bond opened. The perfect crystal was searched likewise, with 3 in DFT.", "known_errors": "This kind of calculation missed its small check against measurements. In Si, r²SCAN binds neutral O 44% and neutral B 90% more strongly than measured, and neutral Au 53% more weakly, though measurements average over sites. A weaker check of sites, mostly against images of nitride alloys, passed with 9 of 10: in eight cases in GaN, AlN and diamond (four from one experiment) r²SCAN puts the solute on the observed side of the core, as its size alone would, and in GaN it picks the dislocation that gathers more Al, but not the one that gathers more Mg. Binding energies in other hosts, and the charge levels, are unchecked. In 15 repeats, a cell with 1.8 times the atoms changed r²SCAN's binding by 0.025 eV (3%) on average, and by up to 0.08 eV (20%) for a charged dopant in GaAs. In 5, a longer line changed it by 0.016 eV (1%) on average. In 29 random cases, two searches from different seeds, one twice as wide and neither with exchanges of atoms, gave main values within 0.05 eV in 25. For a vacancy and an interstitial in SiC they differed by 0.6 and 0.7 eV (19 and 66%). In 6 cases the energy at some charge differed by over 0.1 eV, so the other charges and the levels are less sure. On 67 bindings in 14 semiconductors, r²SCAN in VASP differed by 0.024 eV (2%) on average, and at most by 0.18 eV (43%), for Cu in InP. That leaves out five in which VASP ended in another spin state, and those in which it gave no value. In 58 tests of r²SCAN, PBEsol and RPBE on small cells, these settings gave forces within 0.5% of those at 600 eV with the default cores.", "doubts": ["A charged defect's binding here includes the electrostatic potential of a charged line, which depends on the distance to the other core, and in a real crystal on its screening."], "charge": {"at_the_core": 2, "in_the_perfect_crystal": 0}, "binding_energy_eV": {"r²SCAN": 0.38, "HSE06": 0.55, "dielectric-dependent r²SCAN hybrid": 0.31}, "agreement": "All find attraction. They span 0.24 eV, or 58% of their mean size.", "by_charge": {"+2": {"r²SCAN at the core": "4 In at 2.79–2.97 Å, 0.0 μB", "r²SCAN in the perfect crystal": "leaves holes in a band"}, "0": {"r²SCAN at the core": "4 In at 2.78–2.86 Å, 0.0 μB", "r²SCAN in the perfect crystal": "4 In at 2.75 Å, 0.0 μB", "binding_eV": {"r²SCAN": 0.42, "HSE06": 0.43}}, "−2": {"r²SCAN at the core": "changes the other dislocation's bonds, probably by passing carriers to it", "r²SCAN in the perfect crystal": "leaves electrons in a band"}}, "charge_levels": {"about": "Transitions between the charges that count, in eV above the perfect crystal's valence edge, so with no shallow, hydrogen-like ones. HSE06 has only the charges that r²SCAN makes stable, or nearly so, in or near its gap, at the core or in the crystal. The core's are given only within the window in which the clean core stays neutral, as judged by the clean array's bands and by opening or forming a bond to trap two carriers, with like trials of one.", "r²SCAN": {"crystal's_gap": 1.03, "in_the_perfect_crystal": "none found", "window": [0.53, 0.89], "at_the_core": {"+2/0": 0.63}, "binding_eV_with_the_Fermi_level_at_the_window's_ends": [0.62, 0.42]}, "HSE06": {"crystal's_gap": 1.36, "in_the_perfect_crystal": "none found", "window": [0.81, 1.2], "at_the_core": {"+2/0": 0.91}, "binding_eV_with_the_Fermi_level_at_the_window's_ends": [0.64, 0.43]}}, "by_place": {"about": "r²SCAN's binding at each unlike place that it relaxed, with the charge 0 there and in the perfect crystal. It leaves out 2 where the defect didn't hold that charge or the other dislocation changed, which may be lower.", "columns": ["x from the core's middle (Å)", "y", "the clean site's volume (% over the crystal's)", "nearest atoms", "binding (eV)"], "rows": [[-1.2, 3.6, 6.7, "4 In at 2.78–2.86 Å", 0.42], [2.7, 3.5, 5.6, "4 In at 2.78–2.82 Å", 0.34], [1.0, 0.2, 1.0, "1 P + 2 In at 2.54–2.77 Å", 0.21], [-0.9, 0.0, -9.4, "1 P + 3 In at 2.50–2.79 Å", 0.01], [11.0, 10.5, -0.1, "4 In at 2.75–2.76 Å", 0.0, "between the dislocations"], [1.2, -0.3, 1.0, "2 P + 2 In at 2.48–2.95 Å", -0.49]]}, "structures_in_r²SCAN": {"about": "Of the main states. Atoms are given in Å from the guest, with z along the line, and at the core y normal to {111}. The crystal's nearest neighbours are 2.56 Å apart. A Löwdin charge depends on its basis, and suits only a comparison of the two places.", "clean_core": {"period_ang": 4.18, "in_8.35_ang_of_line": {"rings_of_3_4_5_or_7_atoms": {"5": 2, "7": 6}, "atoms_without_their_four_usual_neighbours": {"P bonded to 2 In and 1 P": 2, "P bonded to 3 In and 1 P": 2}}, "shortest_and_longest_bonds_ang": {"In–P": [2.49, 2.72], "P–P": [2.21, 2.21]}, "least_and_greatest_bond_angle_deg": [83, 136]}, "at_the_core": {"ang_from_the_core's_middle": 4.0, "side": "level with its middle", "clean_site's_Voronoi_volume_percent_over_the_crystal's": 0.0, "clean_site's_neighbours": {"In": 4}, "electron's_potential_energy_at_the_clean_site_over_the_far_atoms'_eV": 0.1, "nearest_atoms": "4 In at 2.79–2.97 Å", "ang_off_its_site": 0.5, "host_atoms_that_moved_over_0.3_bonds": 1, "Lowdin_charge_e": -0.06, "moment_added_to_the_cell_muB": 0.0, "charge_correction_eV": 0.2, "atoms": ["Sb 0.00 0.00 0.00", "In -1.64 1.00 -2.02", "In -1.46 0.96 2.22", "In -1.08 -2.62 -0.17", "In 2.81 0.95 0.23", "In 2.26 -2.66 1.89", "P 3.16 -0.26 2.41", "P -0.12 -3.47 1.98", "P -1.06 3.51 -1.94", "P -0.62 0.03 -4.12", "P -0.06 -3.49 -2.31", "P -1.01 3.50 2.25", "P -0.43 0.01 4.34", "In 2.37 -2.82 -2.53", "P 2.82 3.49 0.20", "P -3.95 0.04 2.15", "P -4.07 0.05 -2.00", "In 1.76 0.97 -4.10"]}, "in_the_perfect_crystal": {"nearest_atoms": "4 In at 2.75 Å", "ang_off_its_site": 0.0, "host_atoms_that_moved_over_0.3_bonds": 0, "Lowdin_charge_e": -0.02, "moment_added_to_the_cell_muB": 0.0, "relaxation_volume_from_the_cell's_pressure_ang3": 16.2, "atoms": ["Sb 0.00 0.00 0.00", "In -1.30 0.92 2.24", "In -1.30 0.92 -2.24", "In 0.00 -2.75 0.00", "In 2.60 0.92 0.00", "P 0.00 0.00 4.23", "P 0.00 0.00 -4.23", "P 3.67 0.00 2.12", "P 3.67 0.00 -2.12", "P 1.22 -3.46 2.12", "P 1.22 -3.46 -2.12", "P 2.44 3.46 0.00", "P -2.45 -3.46 0.00", "P -1.23 3.46 2.12", "P -1.23 3.46 -2.12", "P -3.68 0.00 -2.12", "P -3.68 0.00 2.12"]}}, "run_times": ["r²SCAN relaxation of the host alone in the dipole's cell, with a search for lower electronic states, in our DFT code (576 atoms): 53 s on one H200.", "a search of a defect's sites and shapes, with the learned potential PET-MAD, 2 runs (576 atoms): 169 to 326 s each on 16 vCPUs (AMD EPYC, AMD EPYC 9755).", "r²SCAN relaxation of the defect in the dipole's cell, with a search for lower electronic states, in our DFT code, 17 runs (576 atoms): 51 to 418 s each on one H100.", "relaxations with a learned potential, and not DFT, 6 runs (576 atoms): 2 to 13 s each on one shared H100.", "r²SCAN relaxation of the host after the guest has left, in the dipole's cell, with a search for lower electronic states, in our DFT code, 2 runs (576 atoms): 72 to 74 s each on one H100.", "HSE06 single point of the defect in the dipole's cell, with a search for lower electronic states, in our DFT code, 2 runs (576 atoms): 122 s each on one H100.", "HSE06 single point of the host alone in the dipole's cell, with a search for lower electronic states, in our DFT code (576 atoms): 116 s on one H100.", "r²SCAN relaxation of carriers that the clean core traps, in the dipole's cell, with a search for lower electronic states, in our DFT code (576 atoms): 379 s on one H200.", "HSE06 single point of carriers that the clean core traps, in the dipole's cell, with a search for lower electronic states, in our DFT code (576 atoms): 240 s on one H200.", "r²SCAN relaxation of carriers that the clean core traps, in the dipole's cell, with a search for lower electronic states, in our DFT code, 7 runs (576 atoms): 55 to 415 s each on one H100.", "HSE06 single point of carriers that the clean core traps, in the dipole's cell, with a search for lower electronic states, in our DFT code, 2 runs (576 atoms): 127 to 142 s each on one H100.", "dielectric-dependent r²SCAN hybrid single point of the defect in the dipole's cell, with a search for lower electronic states, in our DFT code (576 atoms): 154 s on one H100.", "dielectric-dependent r²SCAN hybrid single point of the host alone in the dipole's cell, with a search for lower electronic states, in our DFT code (576 atoms): 153 s on one H100.", "r²SCAN relaxation of the host alone in the perfect supercell, with a search for lower electronic states, in our DFT code (576 atoms): 46 s on one H100.", "r²SCAN relaxation of the defect in the perfect supercell, with a search for lower electronic states, in our DFT code, 3 runs (576 atoms): 48 to 70 s each on one H100.", "HSE06 single point of the defect in the perfect supercell, with a search for lower electronic states, in our DFT code (576 atoms): 122 s on one H100.", "HSE06 single point of the host alone in the perfect supercell, with a search for lower electronic states, in our DFT code (576 atoms): 111 s on one H200.", "dielectric-dependent r²SCAN hybrid single point of the defect in the perfect supercell, with a search for lower electronic states, in our DFT code (576 atoms): 166 s on one H100.", "dielectric-dependent r²SCAN hybrid single point of the host alone in the perfect supercell, with a search for lower electronic states, in our DFT code (576 atoms): 148 s on one H200."]}